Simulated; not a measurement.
{"formula": "BaMo2O4(PO4)2", "space_group": "P2_1/c", "property": "electric field gradients and quadrupole couplings", "method": {"name": "r²SCAN", "program": "dft", "known_error": "In our tests on 74 crystals, 83 quadrupole couplings of various elements lay typically 10% from the measured ones, and within 25% four times in five, though small ones can be far off."}, "notes": ["The gradients are for atoms at rest. Vzz is the tensor's principal value of largest size. A coupling is the size of eQVzz/h, for the isotope's tabulated quadrupole moment Q (Stone, IAEA, INDC(NDS)-0833, 2021). A site's number counts its element's sites in the structure's order.", "The remaining notes are on the crystal's structure and ground state.", "In a wide-gap oxide of Ti, V, Nb, Ta, Mo or W, the gap in r²SCAN is typically 0 to 15% below the measured edge of absorption, by our tests."], "caution": "Some of these results are doubtful; see the notes after them.", "values": {"sites": {"Ba": {"Vzz_1e21_V_per_m2": -7.84, "asymmetry": 0.83, "isotope": "137Ba", "quadrupole_coupling_size_MHz": 44.8, "highest_NQR_line_MHz": 24.8}, "Mo": {"Vzz_1e21_V_per_m2": -9.86, "asymmetry": 0.78, "isotope": "95Mo", "quadrupole_coupling_size_MHz": 5.24, "highest_NQR_line_MHz": 1.44}, "P": {"Vzz_1e21_V_per_m2": -1.81, "asymmetry": 0.78}, "O1": {"Vzz_1e21_V_per_m2": 9.8, "asymmetry": 0.15, "Vzz_axis": "at 16° to its shortest bond (to P)", "isotope": "17O", "quadrupole_coupling_size_MHz": 6.06, "highest_NQR_line_MHz": 1.81}, "O2": {"Vzz_1e21_V_per_m2": 8.92, "asymmetry": 0.36, "Vzz_axis": "towards a neighbouring P", "isotope": "17O", "quadrupole_coupling_size_MHz": 5.52, "highest_NQR_line_MHz": 1.62}, "O3": {"Vzz_1e21_V_per_m2": 6.19, "asymmetry": 0.27, "Vzz_axis": "at 78° to its shortest bond (to Mo)", "isotope": "17O", "quadrupole_coupling_size_MHz": 3.83, "highest_NQR_line_MHz": 1.13}, "O4": {"Vzz_1e21_V_per_m2": 9.43, "asymmetry": 0.23, "Vzz_axis": "towards a neighbouring P", "isotope": "17O", "quadrupole_coupling_size_MHz": 5.84, "highest_NQR_line_MHz": 1.73}, "O5": {"Vzz_1e21_V_per_m2": 5.5, "asymmetry": 0.13, "Vzz_axis": "at 88° to its shortest bond (to Mo)", "isotope": "17O", "quadrupole_coupling_size_MHz": 3.4, "highest_NQR_line_MHz": 1.02}, "O6": {"Vzz_1e21_V_per_m2": 10.3, "asymmetry": 0.31, "Vzz_axis": "at 14° to its shortest bond (to P)", "isotope": "17O", "quadrupole_coupling_size_MHz": 6.38, "highest_NQR_line_MHz": 1.88}}}, "structure": {"cell": {"a": 6.396, "b": 7.174, "c": 10.045, "beta": 95.04}, "sites": [["Ba", "2a", 0, 0, 0], ["Mo", "4e", 0.273, 0.0324, 0.6745], ["P", "4e", 0.2356, 0.0554, 0.344], ["O", "4e", 0.0437, 0.5745, 0.8156], ["O", "4e", 0.2197, 0.1644, 0.4731], ["O", "4e", 0.231, 0.6808, 0.1016], ["O", "4e", 0.2499, 0.1784, 0.2203], ["O", "4e", 0.3155, 0.5226, 0.3394], ["O", "4e", 0.4335, 0.5709, 0.857]], "relaxed_in": "r²SCAN", "starting_structure": "a measured one from the Crystallography Open Database"}, "ground_state": {"method": "r²SCAN", "program": "dft", "energy_above_hull_meV_per_atom": 0, "magnetic_order": "none"}, "notes_on_the_results": {"notes": ["By Löwdin's projections, O1's p orbital along the axis of Vzz holds 1.53 electrons, and the two across it 1.77 each on average; O4's p orbital along the axis of Vzz holds 1.55 electrons, and the two across it 1.77 each on average; O6's p orbital along the axis of Vzz holds 1.51 electrons, and the two across it 1.75 each on average. These counts move charge from anions to cations, so they compare only between sites with like neighbours, and to about 0.03 electron. In our tests such counts followed large changes of a gradient, but not always those of about 10%.", "Where the asymmetry is near 1, Vzz's sign and axis say little."]}, "run_times": {"this_property": ["r²SCAN single point with electric field gradients (34 atoms, 90 k-points): 16 s on 16 vCPUs (AMD EPYC).", "r²SCAN single point (34 atoms, 90 k-points): 21 s on 16 vCPUs (AMD EPYC).", "Together these used 9.9 vCPU-minutes."]}}